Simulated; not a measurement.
{"formula": "BaSiB2Se6", "space_group": "P1", "property": "vacancy", "of": {"defect": "Se vacancy", "site": ["Se", "1a", 0.1268, 0.3177, 0.5481], "charge": 0}, "method": {"name": "r²SCAN supercell, relaxed in a fixed cell", "program": "dft", "known_error": "In 25 pure metals the vacancy's energy was 0.3 eV from the measured one on average and up to 1.1 eV off, and five vacancies other than O's in compounds with a gap were 0.2 to 1.1 eV too low; no alloy or metallic compound was checked, and of magnetic compounds only two oxides, whose O vacancies were 0.3 and 0.9 eV too high."}, "notes": ["It is in a supercell of 60 atoms that repeats every 11.5 Å.", "In the compound the chemical potential of Se is at most its element's, and wherever it is lower, the vacancy costs less by as much.", "Only the neutral defect was calculated, though in a crystal with a gap a charged one may cost less.", "An element's sites are numbered in the order in which the structure lists them.", "The remaining notes are on the crystal's structure and ground state.", "The gap in r²SCAN is typically 20 to 30% too narrow, by our tests."], "values": {"formation_energy_with_its_atom_put_in_its_element_eV": 2.19, "the_same_with_no_atom_moved_eV": 3.06, "element_as": "trigonal Se (space group P3_121)", "change_of_net_moment_muB": 0.0}, "structure": {"cell": {"a": 6.141, "b": 6.246, "c": 6.328, "alpha": 102.12, "beta": 98.9, "gamma": 100.71}, "sites": [["Ba", "1a", 0, 0, 0], ["Si", "1a", 0.4552, 0.2033, 0.5976], ["B", "1a", 0.1884, 0.609, 0.4348], ["B", "1a", 0.6118, 0.468, 0.195], ["Se", "1a", 0.1268, 0.3177, 0.5481], ["Se", "1a", 0.3087, 0.5653, 0.1497], ["Se", "1a", 0.3971, 0.8675, 0.696], ["Se", "1a", 0.5681, 0.1563, 0.2666], ["Se", "1a", 0.7277, 0.4254, 0.895], ["Se", "1a", 0.8834, 0.7137, 0.3986]], "relaxed_in": "r²SCAN", "starting_structure": "a guess, made by putting other elements into another crystal's structure, and relaxing or resizing it with learned potentials"}, "ground_state": {"method": "r²SCAN", "program": "dft", "energy_above_hull_meV_per_atom": 10, "magnetic_order": "none"}, "notes_on_the_results": {"notes": ["Of the sites that DFT relaxed, the cheapest is Se1.", "Relaxing moves the nearest atoms: 1 B by 0.49 Å outwards; 1 Si by 0.50 Å inwards.", "The crystal's gap in r²SCAN is 2.65 eV, and the vacancy leaves 2.0 electrons in it, about 0.4 eV above the valence band. Its empty levels lie down to about 0.3 eV under the conduction band.", "A learned potential (PET-OMat) gave DFT its first guesses. It also pushed the atoms around this vacancy to look for other minima, and the lowest that it reached in that way led DFT to a higher form. From the undistorted crystal, DFT reached the same energy. Also relaxed: Se4 from its first guess, 0.09 eV higher (its largest move is B's 0.48 Å and its highest filled level lies about 0.5 eV above the valence band); Se1 from a pushed guess, 0.13 eV higher (its largest move is Si's 0.72 Å and its shortest new contact is B–Si at 2.41 Å); Se4 from a pushed guess, 0.18 eV higher (its largest move is Si's 0.63 Å and its shortest new contact is B–Si at 2.34 Å); Se3 from its first guess, 0.29 eV higher; Se5, 0.37 eV higher; Se3 from a pushed guess, 0.63 eV higher; Se2, 0.75 eV higher; Se6, 1.27 eV higher."]}, "run_times": {"this_property": ["The learned potential PET-OMat, relaxations of a supercell with a vacancy (59 atoms, 6 defect positions): 38 s on 16 vCPUs (Intel Xeon).", "r²SCAN relaxation in a fixed cell, 18 runs (8 k-points): from 33 s (60 atoms, 6 steps) to 92 s (59 atoms, spin-polarised, 5 steps) on 16 vCPUs, summing to 16 min.", "r²SCAN single point, 40 runs: from 10 s (10 atoms, 162 k-points) to 76 s (59 atoms, 3×3×3 k-mesh) on 16 vCPUs, summing to 29 min.", "r²SCAN single point (10 atoms, 48 k-points): 10 s on 4 vCPUs (Intel Xeon).", "Together these used 12 vCPU-hours.", "Its runs, timed or not, include those on the perfect crystal, but not any shared ones behind its element's energy."]}}